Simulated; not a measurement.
{"formula": "KAuBr4", "space_group": "P2_1/c", "property": "orbital make-up of the electronic states", "method": {"name": "r²SCAN+rVV10, with Löwdin's projections of the states", "program": "our DFT code", "known_error": "In our tests on 61 crystals, our DFT code and VASP agreed within 0.05 eV on a centre and 1 point on a share nine times in ten, but another choice of orbitals often changes a share by 10 to 60% of itself, and typically moves a centre by 0.1 eV, or by 0.3 for an early metal's d and 0.7 for a metal's p."}, "notes": ["Our DFT code projects the states on free atoms' orbitals, made orthogonal by Löwdin's method, and our own script averages over energy, so counts and shares are approximate.", "A shell's centre is the mean energy of the middle 80% of its filled states, over all its element's atoms, and its marks are the means around their 10% and 90% points. Its count includes its share of the bonds, so a formally empty shell has one too.", "Energies are from the valence-band top, and states are counted down to −12 eV, or −17 for K 3p and Br 4p. A shell may have gaps between its marks, so its centre is a mean and needn't be a level. Weight in a distant band can pull a mark far out, and the centre too.", "The shares of the highest filled and the lowest empty state are means over any states that are degenerate with them. Those within 0.3 eV can differ, since a flatter band nearby can outweigh that state.", "The rest of the states lies in shells that aren't named, such as most elements' outer s, or in no orbital, as between the atoms. Most metals' empty p shells aren't projected on, so their neighbours' counts and shares take in part of that weight.", "These states are calculated without spin–orbit coupling, which would split Au 5d and Br 4p."], "caution": "The crystal's structure or ground state is in some doubt; see the notes after the results.", "structure": {"cell": {"a": 8.97, "b": 6.611, "c": 12.769, "beta": 97.94}, "sites": [["K", "4e", 0.204, 0.0581, 0.6805], ["Au", "2a", 0, 0, 0], ["Au", "2b", 0.5, 0, 0], ["Br", "4e", 0.0973, 0.5561, 0.6871], ["Br", "4e", 0.1417, 0.7037, 0.9542], ["Br", "4e", 0.328, 0.2337, 0.4242], ["Br", "4e", 0.4925, 0.6591, 0.3261]], "relaxed_in": "r²SCAN+rVV10", "starting_structure": "a measured one from the Crystallography Open Database"}, "values": {"filled_shells": {"K 3p": {"electrons_per_atom": 6.0, "centre_eV": -12.15, "lower_mark_eV": -12.2, "upper_mark_eV": -12.1}, "Au 5d": {"electrons_per_atom": 9.2, "centre_eV": -3.88, "lower_mark_eV": -5.3, "upper_mark_eV": -1.5}, "Br 4p": {"electrons_per_atom": 5.4, "centre_eV": -1.66, "lower_mark_eV": -4.3, "upper_mark_eV": -0.5}}, "shares_within_0.3_eV_of_the_valence_band_top_percent": {"Br 4p": 91, "Au 5d": 8, "the rest": 1}, "shares_within_0.3_eV_of_the_conduction_band_bottom_percent": {"Br 4p": 67, "Au 5d": 28, "the rest": 5}, "shares_of_the_highest_filled_state_percent": {"Br 4p": 93, "Au 5d": 6}, "shares_of_the_lowest_empty_state_percent": {"Br 4p": 65, "Au 5d": 29, "the rest": 5}}, "ground_state": {"method": "r²SCAN+rVV10", "program": "our DFT code", "energy_above_hull_meV_per_atom": 0, "magnetic_order": "none"}, "notes_on_the_results": {"notes": ["The highest energy at which K 3p holds most of the states is −12.10 eV, and the next band begins 6.35 eV above that.", "The remaining notes are on the crystal's structure and ground state.", "In our tests on compounds of Rh, Ir, Pd, Pt or Au with oxygen or a halogen, so narrow a gap in r²SCAN+rVV10 was typically 45 to 65% narrower than HSE06's, which may itself be too wide."]}, "run_times": {"this_property": ["Our DFT code, r²SCAN+rVV10 single point with density of states (24 atoms, 60 k-points, 315-point k-mesh for the density of states): 88 s on 16 vCPUs (AMD EPYC)."]}}